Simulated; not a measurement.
{"formula": "In6TeO12", "space_group": "R-3", "property": "electric field gradients and quadrupole couplings", "method": {"name": "r²SCAN", "program": "dft", "known_error": "In our tests on 74 crystals, 83 quadrupole couplings of various elements lay typically 10% from the measured ones, and within 25% four times in five, though small ones can be far off."}, "notes": ["The gradients are for atoms at rest. Vzz is the tensor's principal value of largest size. A coupling is the size of eQVzz/h, for the isotope's tabulated quadrupole moment Q (Stone, IAEA, INDC(NDS)-0833, 2021). A site's number counts its element's sites in the structure's order.", "Spin–orbit coupling is left out, which can move the gradients at and beside In and Te. In our tests it moved some heavy elements' by next to nothing, and Bi's in Bi₂Se₃ by over half.", "The remaining notes are on the crystal's structure and ground state.", "The gap of an oxide of Zn, Cd, In or tetravalent Sn in r²SCAN is often half the real one."], "structure": {"cell": {"a": 9.48, "c": 9.016}, "sites": [["In", "18f", 0.0361, 0.2507, 0.6447], ["Te", "3a", 0, 0, 0], ["O", "18f", 0.0221, 0.2207, 0.3963], ["O", "18f", 0.0272, 0.1839, 0.8842]], "relaxed_in": "r²SCAN", "starting_structure": "a calculated one from the Materials Project"}, "values": {"sites": {"In": {"Vzz_1e21_V_per_m2": -14.8, "asymmetry": 0.34, "Vzz_axis": "towards a neighbouring O", "isotope": "115In", "quadrupole_coupling_size_MHz": 276, "highest_NQR_line_MHz": 45.5}, "Te": {"Vzz_1e21_V_per_m2": 1.06, "asymmetry": 0.0}, "O1": {"Vzz_1e21_V_per_m2": -2.56, "asymmetry": 0.6, "isotope": "17O", "quadrupole_coupling_size_MHz": 1.59, "highest_NQR_line_MHz": 0.449}, "O2": {"Vzz_1e21_V_per_m2": 10.5, "asymmetry": 0.41, "isotope": "17O", "quadrupole_coupling_size_MHz": 6.52, "highest_NQR_line_MHz": 1.9}}}, "ground_state": {"method": "r²SCAN", "program": "dft", "energy_above_hull_meV_per_atom": 4, "magnetic_order": "none"}, "notes_on_the_results": {"notes": ["By Löwdin's projections, In's p orbital along the axis of Vzz holds 0.40 electrons, and the two across it 0.37 each on average. These counts move charge from anions to cations, so they compare only between sites with like neighbours, and to about 0.03 electron. So small an imbalance says little about the gradient."]}, "run_times": {"this_property": ["r²SCAN single point with electric field gradients (19 atoms, 160 k-points): 16 s on 4 vCPUs (Intel Xeon).", "r²SCAN single point (19 atoms, 160 k-points): 21 s on 4 vCPUs (Intel Xeon).", "Together these used 2.5 vCPU-minutes."]}}